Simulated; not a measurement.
{"material": "amorphous LaAlO₃", "defect": "P in place of O", "method": "These results are calculated by density functional theory, in the hybrid HSE06 unless a key names another functional. The film is modelled by 6 periodic cells, with no surface, which were chosen from 8 for a low energy and a wide gap. First the learned potential PET-MAD-S 1.6 quenched them from the melt at about 60 K/ps, with springs to keep hot anions from pairing. r²SCAN then aged each by keeping whichever of over 100 local disturbances lowered it, and r²SCAN+rVV10 relaxed it to zero stress. Plain r²SCAN then relaxed its atoms once more. Each site is a random O atom of a cell. The film only relaxes about the defect, and isn't melted or annealed with it, so an impurity that was there during growth may be bonded otherwise. Our plane-wave PAW DFT code relaxed each charge at fixed volume and spin, first in r²SCAN (500 eV) from distorted starts and from the neighbouring charges' structures, and then in HSE06 (450 eV) from the best of those, at the k-point (¼, ¼, ¼), with Γ too for the band edges. Spin–orbit coupling and zero-point motion are left out. Charged cells have Kumagai and Oba's correction, and vertical levels that of Gake et al., both in our own code, with the film's dielectric constants from perturbation theory in r²SCAN, at Γ in one to three of its cells.", "known_error": "In our tests, mostly on vacancies, H and main-group guests in oxides and nitrides, a site's thermodynamic level in HSE06 moved by 0.05 eV in VASP at the same structures (root mean square), by 0.2 in a cell four times as large, and by 0.2 with 60% more starts, which moved a mean of six sites by 0.1. Most hardly moved, and a few by 1 eV or more. Those starts moved HSE06's vertical levels by 0.4 eV, and formation energies in both HSE06 and r²SCAN by 0.2, apart from two sites in Si₃N₄. Where we compared them, HSE06's gaps of such cells lay from about 1.5 eV under measured ones (SiO₂ and AlN) to about 1 over (Nb₂O₅), so whether a level near an edge is in a real film's gap isn't settled.", "check_against_measurements": "In HSE06, eleven vertical levels in amorphous oxides were 0.9 eV from measured absorption, photoemission and detrapping energies (root mean square), which misses our bar of 0.6, though an absorption also has the attraction that these leave out. The error in a change was 1.2 eV, against 2.1 for predicting none. HSE06's thermodynamic levels in two silicate glasses failed against redox potentials in melts: under 80% of pairs were in order, and changes were worse than predicting none. A melt compensates each charge and these cells don't, and the errors follow the defect's charge, by about 1 eV for each unit.", "definitions": "A level is the Fermi level at which two relaxed charges are equal in energy, whatever barrier lies between them. A vertical level keeps the atoms of its first charge, and has no attraction between electron and hole. Each method's edges are its own highest filled and lowest empty levels of the same cell with nothing added. They can be tail states, and they and the film's own traps can lie on the miscoordinated atoms that a fast quench leaves. U is the level at which a charge gains an electron less that at which it loses one. It is given only at sites where every carrier is on or beside the defect, so its mean needn't be the difference of the mean levels. A carrier counts as spread if under about half of it lies in a sphere of 15 atoms' volume. So small a cell can't hold a shallow, hydrogen-like state. A state with no unpaired electron is spin-restricted. Each method has its own state of each charge, which is the lowest that it found, except that one with a spread carrier has to be 0.7 eV lower to count, and one with a carrier trapped elsewhere 0.5 eV. Charges that weren't tried can be lower, as the film itself can trap further carriers. A bond is any contact within 0.45 Å of the covalent radii's sum that no third atom bridges at over 80°. Formation energies have the Fermi level at the method's own valence edge, and exchange atoms with black P and O₂ molecules. They leave out what the glass itself gained, where undoing the defect shows a gain. An atom's spin or share is that in its Voronoi cell.", "charges_tried": ["+1", "0", "−1"], "site": "4 of 6", "place_angstrom": [7.46, 8.31, 5.11], "bonds_of_the_O_that_was_there_in_r2scan": "La at 2.27, La at 2.31, La at 2.34 Å", "the_host_cells_atoms_by_number_of_bonds_in_r2scan": {"Al": {"4": 18, "5": 3}, "La": {"5": 1, "6": 6, "7": 10, "8": 4}, "O": {"3": 24, "4": 37, "5": 2}}, "structure_before_relaxing_made_from_the_r2scan_host": {"lattice_angstrom": [[11.902, 0.351, 0.035], [0.346, 11.219, -0.423], [0.026, -0.409, 11.36]], "positions_angstrom": {"Al1": [9.3, 8.89, 8.03], "Al2": [11.75, 7.16, 7.25], "Al3": [11.86, 4.49, 6.2], "Al4": [4.35, 1.67, 6.8], "Al5": [8.43, 8.56, 0.82], "Al6": [2.98, 4.96, 9.39], "Al7": [7.0, 9.37, 9.69], "Al8": [3.85, 4.18, 2.3], "Al9": [6.9, 2.57, 5.66], "Al10": [3.5, 7.81, 3.26], "Al11": [11.81, 8.93, 9.89], "Al12": [4.44, 10.61, 8.64], "Al13": [4.52, 2.49, 10.44], "Al14": [7.47, 3.2, 0.11], "Al15": [6.92, 3.77, 2.6], "Al16": [9.24, 3.97, 4.76], "Al17": [11.14, 1.96, 3.05], "Al18": [2.06, 10.48, 10.51], "Al19": [3.44, 1.39, 0.8], "Al20": [4.9, 1.44, 3.65], "Al21": [9.99, 2.93, 9.36], "La22": [5.13, 9.78, 1.43], "La23": [1.77, 1.89, 4.65], "La24": [2.36, 7.33, 0.39], "La25": [8.06, 5.72, 7.54], "La26": [3.8, 4.68, 5.91], "La27": [9.76, 8.42, 4.97], "La28": [6.03, 10.13, 5.41], "La29": [9.62, 0.05, 11.1], "La30": [11.67, 9.86, 2.2], "La31": [1.97, 9.15, 6.77], "La32": [8.18, 0.57, 3.15], "La33": [9.5, 5.98, 2.02], "La34": [11.05, 5.88, 10.09], "La35": [6.25, 5.96, 11.46], "La36": [5.01, 7.25, 8.21], "La37": [10.38, 0.74, 6.16], "La38": [7.34, 1.38, 8.5], "La39": [1.22, 1.65, 8.37], "La40": [0.93, 6.02, 3.69], "La41": [6.2, 6.78, 4.0], "La42": [1.05, 3.59, 0.58], "O43": [6.67, 6.02, 9.24], "O44": [5.27, 9.36, 9.53], "O45": [6.36, 11.12, 3.05], "O46": [8.87, 2.27, 10.58], "O47": [4.96, 0.54, 7.99], "O48": [7.23, 2.28, 1.58], "O49": [0.37, 2.91, 2.79], "O50": [3.19, 5.73, 7.82], "O51": [6.2, 2.88, 10.28], "O52": [7.64, 4.69, 0.99], "O53": [12.26, 10.57, 10.26], "O54": [4.11, 6.01, 10.33], "O55": [9.74, 10.0, 6.77], "O56": [2.66, 10.66, 8.82], "O57": [8.08, 4.72, 3.63], "O58": [3.86, 3.14, 0.79], "O59": [9.28, 10.05, 1.13], "O60": [11.23, 5.34, 0.81], "O61": [9.39, 4.5, 8.97], "O62": [1.52, 5.15, 10.35], "O63": [2.8, 2.41, 6.84], "O64": [12.05, 8.43, -0.02], "O65": [2.43, 5.17, 1.93], "O66": [9.97, 7.36, 7.38], "O67": [11.64, 3.03, 9.91], "O68": [3.3, 3.22, 9.47], "O69": [9.7, 1.56, 8.29], "O70": [3.51, 6.43, 4.32], "O71": [8.2, 3.64, 6.13], "O72": [6.38, 2.58, 3.97], "O73": [10.9, 7.7, 3.02], "O74": [7.8, 10.93, 9.62], "O75": [3.91, 0.74, 2.31], "O76": [11.94, 5.48, 7.62], "O77": [9.17, 7.18, 0.04], "O78": [2.93, 9.75, 0.13], "O79": [1.45, 4.36, 5.23], "O80": [5.48, 4.82, 2.44], "O81": [4.25, 0.88, 5.23], "O82": [11.83, 2.78, 6.47], "O83": [4.68, 8.94, 3.89], "O84": [0.63, 7.84, 8.44], "O85": [10.08, 10.42, 3.91], "O86": [5.85, 6.05, 6.28], "O87": [10.1, 9.11, 9.56], "O88": [4.31, 0.71, 10.6], "O89": [1.86, 8.15, 2.77], "O90": [4.45, 7.54, 1.73], "O91": [7.6, 8.51, 8.27], "O92": [3.75, 3.02, 3.64], "O93": [6.97, 8.97, -0.08], "O94": [0.71, -0.14, 6.87], "O95": [4.27, 9.36, 7.08], "O96": [5.56, 2.94, 6.74], "O97": [7.63, 7.64, 2.16], "O98": [1.78, 1.26, 0.33], "O99": [10.35, 1.06, 1.81], "O100": [12.06, 0.73, 3.94], "O101": [12.3, 7.82, 5.73], "O102": [7.41, 0.93, 6.06], "O103": [10.54, 5.09, 5.1], "O104": [9.74, 2.4, 4.11], "P105": [7.46, 8.31, 5.11]}}, "gap_in_hse06_ev": 5.37, "gap_in_r2scan_ev": 4.31, "levels": [{"charges": "+1/0", "above_valence_edge_in_hse06_ev": 3.48, "below_conduction_edge_in_hse06_ev": 1.89, "above_valence_edge_in_r2scan_ev": 2.62}, {"charges": "0/−1", "above_valence_edge_in_hse06_ev": 2.7, "below_conduction_edge_in_hse06_ev": 2.67, "above_valence_edge_in_r2scan_ev": 1.98}, {"charges": "+1/−1", "above_valence_edge_in_hse06_ev": 3.09, "below_conduction_edge_in_hse06_ev": 2.28, "above_valence_edge_in_r2scan_ev": 2.3}], "vertical_levels": [{"from_charge": "+1", "to_charge": "0", "above_valence_edge_in_hse06_ev": 5.39, "below_conduction_edge_in_hse06_ev": -0.01, "notes_on_hse06": ["Here it lies within the conduction band."]}, {"from_charge": "0", "to_charge": "+1", "above_valence_edge_in_hse06_ev": 0.74, "below_conduction_edge_in_hse06_ev": 4.63}, {"from_charge": "0", "to_charge": "−1", "above_valence_edge_in_hse06_ev": 3.63, "below_conduction_edge_in_hse06_ev": 1.74}, {"from_charge": "−1", "to_charge": "0", "above_valence_edge_in_hse06_ev": 1.81, "below_conduction_edge_in_hse06_ev": 3.56}], "u_by_charge_in_hse06_ev": {"0": -0.78}, "states_in_hse06": [{"charge": "+1", "unpaired_electrons": 0, "carriers": "on or beside the defect", "lowest_of_the_charges_tried_at_fermi_levels": "below 3.09 eV", "formation_energy_in_r2scan_ev": 2.66, "correction_included_in_hse06_ev": 0.16, "bonds_of_the_added_P": "O at 1.72, La at 2.90, La at 2.98, La at 3.01, La at 3.07 Å", "new_bonds_between_anions": ["O86–P105 at 1.72 Å"], "other_minima": [{"uncorrected_energy_over_this_in_hse06_ev": 0.38, "unpaired_electrons": 0}], "unpaired_electrons_tried_in_either_method": [0, 2], "starts": {"HSE06": 2, "r²SCAN": 14}, "largest_force_ev_per_angstrom": 0.048, "relaxed_positions_of_atoms_that_moved_over_0.15_angstrom": {"Al1": [9.18, 8.84, 8.19], "Al4": [4.29, 1.84, 6.85], "Al5": [8.45, 8.45, 1.06], "Al6": [3.3, 5.05, 9.44], "Al7": [7.07, 9.29, 10.0], "Al9": [6.76, 2.56, 5.61], "Al10": [3.17, 8.16, 3.59], "Al11": [11.94, 8.91, 9.81], "Al13": [4.72, 2.51, 10.35], "Al14": [7.62, 2.95, 0.11], "Al15": [6.95, 3.62, 2.52], "Al16": [9.19, 3.82, 4.68], "Al19": [3.46, 1.5, 0.68], "Al21": [9.97, 3.0, 9.49], "La22": [5.02, 9.93, 1.09], "La24": [2.5, 7.31, 0.45], "La25": [8.51, 5.46, 7.37], "La26": [3.7, 4.86, 5.91], "La27": [9.63, 8.29, 4.89], "La28": [5.51, 10.23, 5.39], "La29": [9.67, -0.15, 11.25], "La32": [8.05, 0.45, 3.29], "La33": [9.58, 5.81, 2.07], "La34": [11.27, 5.93, 10.17], "La35": [7.02, 5.61, 10.66], "La36": [5.22, 7.36, 8.23], "La38": [7.55, 0.91, 8.34], "La41": [6.05, 6.69, 3.39], "O43": [6.67, 5.54, 8.53], "O44": [5.36, 9.45, 9.72], "O45": [6.16, 11.0, 3.08], "O46": [9.11, 2.07, 10.71], "O48": [7.29, 2.08, 1.58], "O50": [3.38, 5.89, 7.88], "O51": [6.42, 2.8, 10.25], "O52": [7.75, 4.5, 0.95], "O54": [4.45, 6.09, 10.4], "O55": [9.1, 10.21, 7.11], "O57": [8.1, 4.56, 3.52], "O58": [3.89, 3.21, 0.65], "O59": [9.29, 9.94, 1.27], "O60": [11.49, 5.56, 0.94], "O61": [9.27, 4.62, 9.42], "O62": [1.78, 5.17, 10.35], "O64": [12.23, 8.37, -0.12], "O66": [9.95, 7.54, 7.25], "O67": [11.66, 3.24, 9.93], "O68": [3.66, 3.34, 9.3], "O69": [9.68, 1.89, 8.17], "O70": [3.22, 6.6, 4.4], "O71": [8.14, 3.55, 6.04], "O74": [7.88, 10.8, 9.84], "O75": [3.93, 0.83, 2.17], "O76": [11.66, 5.52, 7.57], "O77": [9.09, 7.07, 0.17], "O80": [5.51, 4.69, 2.36], "O81": [4.14, 1.05, 5.23], "O83": [3.39, 9.46, 4.71], "O85": [10.01, 10.34, 4.08], "O86": [5.75, 6.32, 5.73], "O87": [10.22, 8.99, 9.58], "O89": [1.69, 8.13, 2.65], "O90": [4.46, 8.1, 2.36], "O91": [7.69, 8.15, 8.86], "O93": [6.96, 8.83, 0.2], "O94": [0.51, -0.19, 7.09], "O95": [4.35, 9.38, 7.31], "O96": [5.41, 3.13, 6.54], "O97": [8.0, 7.65, 2.58], "O99": [10.43, 0.84, 1.93], "O100": [12.04, 0.71, 4.09], "O102": [7.21, 0.9, 5.95], "O103": [10.42, 5.0, 5.1], "P105": [6.93, 7.55, 5.89]}}, {"charge": "0", "unpaired_electrons": 1, "carriers": "on or beside the defect", "formation_energy_in_r2scan_ev": 5.28, "bonds_of_the_added_P": "La at 2.89, La at 3.00, La at 3.03, La at 3.12, La at 3.14 Å", "atoms_with_most_spin": [{"atom": "P105", "spin": 0.75}], "other_minima": [{"uncorrected_energy_over_this_in_hse06_ev": 0.77, "unpaired_electrons": 1}], "unpaired_electrons_tried_in_either_method": [1], "starts": {"HSE06": 2, "r²SCAN": 20}, "largest_force_ev_per_angstrom": 0.037, "relaxed_positions_of_atoms_that_moved_over_0.15_angstrom": {"Al1": [9.3, 9.06, 8.11], "Al4": [4.34, 1.78, 6.53], "Al5": [8.35, 8.52, 0.67], "Al6": [3.31, 5.59, 9.43], "Al7": [7.06, 10.12, 9.78], "Al8": [3.88, 4.1, 1.95], "Al9": [6.4, 3.54, 5.2], "Al10": [3.03, 8.21, 3.7], "Al12": [4.42, 10.86, 8.49], "Al13": [4.65, 2.95, 9.97], "Al14": [7.57, 2.68, -0.16], "Al15": [7.04, 3.55, 2.29], "Al16": [9.19, 3.77, 4.68], "Al17": [11.13, 1.85, 3.15], "Al19": [3.61, 1.64, 0.26], "Al20": [4.85, 1.41, 3.27], "La22": [5.13, 9.81, 0.97], "La24": [2.39, 7.4, 0.59], "La25": [8.52, 5.44, 7.41], "La26": [3.55, 4.99, 6.27], "La28": [5.51, 10.18, 5.22], "La29": [9.62, 0.04, 11.34], "La30": [11.51, 9.76, 2.23], "La31": [2.14, 9.03, 6.83], "La32": [8.01, 0.42, 3.43], "La34": [11.27, 5.91, 10.14], "La35": [6.82, 5.49, 10.91], "La36": [5.45, 7.79, 8.5], "La37": [10.64, 0.66, 6.18], "La38": [7.38, 1.33, 7.68], "La41": [5.77, 6.58, 3.33], "O43": [6.87, 6.0, 8.74], "O44": [5.32, 10.02, 9.75], "O45": [6.07, 10.93, 2.92], "O46": [9.31, 2.23, 10.77], "O47": [4.92, 0.52, 7.57], "O48": [7.42, 1.97, 1.48], "O50": [3.39, 6.58, 7.94], "O51": [6.37, 3.08, 10.16], "O52": [7.84, 4.33, 0.83], "O54": [4.45, 6.46, 10.52], "O55": [9.92, 10.06, 6.84], "O57": [8.12, 4.45, 3.44], "O58": [3.78, 3.42, 0.28], "O59": [9.22, 9.88, 1.31], "O60": [11.42, 5.52, 0.94], "O61": [9.46, 4.58, 9.26], "O62": [1.81, 5.39, 10.33], "O66": [9.87, 7.45, 7.51], "O67": [11.8, 3.15, 9.86], "O68": [3.91, 4.06, 8.91], "O69": [9.61, 1.91, 8.07], "O70": [3.12, 6.69, 4.6], "O71": [8.01, 3.55, 5.96], "O72": [6.28, 2.53, 3.72], "O73": [10.67, 7.53, 3.14], "O74": [7.74, 11.72, 9.86], "O75": [4.48, 0.9, 1.52], "O77": [9.1, 7.1, -0.06], "O80": [5.55, 4.63, 2.02], "O81": [4.12, 1.09, 4.92], "O83": [3.26, 9.52, 4.77], "O86": [5.54, 5.03, 5.03], "O87": [10.06, 9.22, 9.67], "O88": [4.09, 1.27, 9.89], "O89": [1.54, 8.09, 2.77], "O90": [4.27, 8.14, 2.42], "O91": [7.59, 9.36, 8.31], "O92": [3.57, 2.78, 3.04], "O93": [7.12, 9.29, -0.32], "O94": [0.74, -0.2, 7.09], "O95": [4.38, 9.41, 7.3], "O97": [7.35, 7.48, 1.79], "O98": [1.91, 1.3, 0.22], "O99": [10.48, 0.81, 1.97], "O100": [12.15, 0.77, 4.11], "O101": [12.1, 7.79, 5.73], "O102": [7.28, 0.28, 5.76], "O103": [10.39, 4.91, 5.25], "O104": [9.73, 2.2, 4.19], "P105": [6.98, 7.58, 5.76]}}, {"charge": "−1", "unpaired_electrons": 0, "lowest_of_the_charges_tried_at_fermi_levels": "above 3.09 eV", "formation_energy_in_r2scan_ev": 7.26, "correction_included_in_hse06_ev": 0.02, "bonds_of_the_added_P": "La at 2.81, La at 2.90, La at 2.96, La at 3.04, La at 3.10 Å", "unpaired_electrons_tried_in_either_method": [0], "starts": {"HSE06": 2, "r²SCAN": 12}, "largest_force_ev_per_angstrom": 0.021, "relaxed_positions_of_atoms_that_moved_over_0.15_angstrom": {"Al1": [9.29, 9.06, 8.11], "Al4": [4.36, 1.76, 6.53], "Al5": [8.35, 8.52, 0.66], "Al6": [3.32, 5.63, 9.43], "Al7": [7.04, 10.16, 9.82], "Al8": [3.9, 4.09, 1.94], "Al9": [6.35, 3.46, 5.18], "Al10": [3.04, 8.22, 3.7], "Al12": [4.42, 10.85, 8.48], "Al13": [4.64, 2.95, 9.95], "Al14": [7.58, 2.69, -0.19], "Al15": [7.06, 3.54, 2.26], "Al16": [9.17, 3.79, 4.66], "Al19": [3.63, 1.64, 0.25], "Al20": [4.86, 1.38, 3.23], "La22": [5.12, 9.77, 0.98], "La24": [2.38, 7.38, 0.61], "La25": [8.45, 5.49, 7.35], "La26": [3.5, 4.98, 6.28], "La28": [5.56, 10.14, 5.21], "La29": [9.62, 0.06, 11.33], "La30": [11.5, 9.75, 2.23], "La31": [2.16, 8.99, 6.79], "La32": [8.01, 0.42, 3.41], "La34": [11.27, 5.91, 10.1], "La35": [6.75, 5.5, 10.96], "La36": [5.52, 7.8, 8.42], "La37": [10.65, 0.65, 6.17], "La38": [7.4, 1.3, 7.68], "La41": [5.8, 6.53, 3.41], "O43": [6.87, 6.01, 8.79], "O44": [5.3, 10.01, 9.76], "O45": [6.07, 10.91, 2.9], "O46": [9.31, 2.23, 10.71], "O47": [4.94, 0.5, 7.57], "O48": [7.48, 1.97, 1.45], "O50": [3.41, 6.61, 7.94], "O51": [6.36, 3.09, 10.15], "O52": [7.87, 4.33, 0.78], "O54": [4.44, 6.48, 10.55], "O55": [9.9, 10.07, 6.84], "O57": [8.14, 4.46, 3.39], "O58": [3.78, 3.42, 0.26], "O59": [9.23, 9.86, 1.31], "O60": [11.42, 5.51, 0.9], "O61": [9.53, 4.59, 9.15], "O62": [1.82, 5.39, 10.32], "O66": [9.89, 7.45, 7.53], "O67": [11.82, 3.13, 9.83], "O68": [3.91, 4.09, 8.9], "O69": [9.63, 1.89, 8.02], "O70": [3.04, 6.74, 4.67], "O71": [7.96, 3.59, 5.91], "O72": [6.31, 2.48, 3.67], "O73": [10.67, 7.53, 3.13], "O74": [7.73, 11.75, 9.87], "O75": [4.54, 0.87, 1.47], "O77": [9.11, 7.11, -0.09], "O80": [5.57, 4.6, 1.97], "O81": [4.15, 1.11, 4.9], "O83": [3.28, 9.55, 4.75], "O86": [5.3, 4.8, 4.87], "O87": [10.07, 9.24, 9.66], "O88": [4.07, 1.28, 9.86], "O89": [1.54, 8.1, 2.77], "O90": [4.28, 8.09, 2.45], "O91": [7.6, 9.4, 8.37], "O92": [3.56, 2.71, 2.96], "O93": [7.12, 9.33, -0.29], "O94": [0.75, -0.23, 7.09], "O95": [4.38, 9.42, 7.29], "O97": [7.34, 7.45, 1.74], "O98": [1.93, 1.29, 0.23], "O99": [10.48, 0.81, 1.96], "O100": [12.16, 0.78, 4.1], "O101": [12.1, 7.8, 5.73], "O102": [7.29, 0.33, 5.73], "O103": [10.39, 4.89, 5.26], "O104": [9.74, 2.21, 4.19], "P105": [7.01, 7.61, 5.71]}}]}